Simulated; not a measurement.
{"formula": "Sr4Cu2WMoO12", "space_group": "P4/m", "property": "electric field gradients and quadrupole couplings", "method": {"name": "r²SCAN+U (U = 3 eV on Cu, 3 eV on W and 2.7 eV on Mo)", "program": "dft", "known_error": "In our tests on 74 crystals, none a known magnet or with a U, 83 quadrupole couplings lay typically 10% from the measured ones, but small ones can be far off, and in four salts with nearly degenerate d orbitals Fe's Mössbauer splittings were mostly 1.6 to 3 times too large."}, "notes": ["The gradients are for atoms at rest. Vzz is the tensor's principal value of largest size. A coupling is the size of eQVzz/h, for the isotope's tabulated quadrupole moment Q (Stone, IAEA, INDC(NDS)-0833, 2021). A site's number counts its element's sites in the structure's order.", "Spin–orbit coupling is left out, which can move the gradients at and beside W. In our tests it moved some heavy elements' by next to nothing, and Bi's in Bi₂Se₃ by over half.", "We haven't compared a gradient at W with measurement, so the known error doesn't cover it.", "The gradients are those of the magnetic state, whose order, uneven filling of the orbitals or slight distortion can give a site a gradient or an asymmetry that the structure's symmetry forbids. Where it makes a site's atoms differ, the largest is given. An NQR line leaves out the hyperfine field of that order, which would split it.", "The remaining notes are on the crystal's structure and ground state.", "In our tests on ten oxides and oxychlorides of divalent Cu, the gap in r²SCAN with a U missed measured ones by 0.4 eV on average, and was from 1.0 too narrow to 0.4 too wide.", "r²SCAN+U can choose the wrong magnetic order, or give one to a crystal that really has none."], "caution": "The crystal's structure or ground state is in some doubt; see the notes after the results.", "structure": {"cell": {"a": 5.404, "c": 8.489}, "sites": [["Sr", "4i", 0, 0.5, 0.2488], ["Cu", "1a", 0, 0, 0], ["Cu", "1d", 0.5, 0.5, 0.5], ["W", "1b", 0, 0, 0.5], ["Mo", "1c", 0.5, 0.5, 0], ["O", "2g", 0, 0, 0.2739], ["O", "2h", 0.5, 0.5, 0.2253], ["O", "4j", 0.2079, 0.2998, 0], ["O", "4k", 0.1987, 0.7064, 0.5]], "relaxed_in": "r²SCAN+U (U = 3 eV on Cu, 3 eV on W and 2.7 eV on Mo)", "starting_structure": "a calculated one from the Alexandria database"}, "values": {"sites": {"Sr": {"Vzz_1e21_V_per_m2": -3.53, "asymmetry": 0.05, "isotope": "87Sr", "quadrupole_coupling_size_MHz": 26.0, "highest_NQR_line_MHz": 4.34}, "Cu1": {"Vzz_1e21_V_per_m2": -19.9, "asymmetry": 0.0, "Vzz_axis": "along c", "isotope": "63Cu", "quadrupole_coupling_size_MHz": 106, "highest_NQR_line_MHz": 52.9}, "Cu2": {"Vzz_1e21_V_per_m2": -20.0, "asymmetry": 0.0, "Vzz_axis": "along c", "isotope": "63Cu", "quadrupole_coupling_size_MHz": 106, "highest_NQR_line_MHz": 53.2}, "W": {"Vzz_1e21_V_per_m2": -5.06, "asymmetry": 0.14}, "Mo": {"Vzz_1e21_V_per_m2": -3.03, "asymmetry": 0.14, "isotope": "95Mo", "quadrupole_coupling_size_MHz": 1.61, "highest_NQR_line_MHz": 0.482}, "O1": {"Vzz_1e21_V_per_m2": 0.9, "asymmetry": 0.01, "isotope": "17O", "quadrupole_coupling_size_MHz": 0.557, "highest_NQR_line_MHz": 0.167}, "O2": {"Vzz_1e21_V_per_m2": 0.61, "asymmetry": 0.01, "isotope": "17O", "quadrupole_coupling_size_MHz": 0.377, "highest_NQR_line_MHz": 0.113}, "O3": {"Vzz_1e21_V_per_m2": 4.58, "asymmetry": 0.25, "isotope": "17O", "quadrupole_coupling_size_MHz": 2.83, "highest_NQR_line_MHz": 0.84}, "O4": {"Vzz_1e21_V_per_m2": 4.65, "asymmetry": 0.32, "isotope": "17O", "quadrupole_coupling_size_MHz": 2.88, "highest_NQR_line_MHz": 0.847}}}, "ground_state": {"method": "r²SCAN+U", "program": "dft", "energy_above_hull_meV_per_atom": 25, "magnetic_order": "antiferromagnetic"}, "notes_on_the_results": {"notes": ["By Löwdin's projections, Cu1's d orbitals hold 9.24 electrons, and dxy + dx²−y² − (dxz + dyz)/2 − dz² is −0.68, with z along the axis of Vzz; Cu2's d orbitals hold 9.23 electrons, and dxy + dx²−y² − (dxz + dyz)/2 − dz² is −0.69, with z along the axis of Vzz. These counts move charge from anions to cations, so they compare only between sites with like neighbours, and to about 0.03 electron. A positive imbalance makes Vzz more positive, but uneven p orbitals, which aren't counted, often outweigh it.", "The remaining notes are on the crystal's structure and ground state.", "The electrons with a U may settle in several states, and this is the lowest that a search found in this cell."]}, "run_times": {"this_property": ["r²SCAN+U single point with electric field gradients (40 atoms, 96 k-points, spin-polarised): 94 s on 16 vCPUs (AMD EPYC).", "r²SCAN+U single point (40 atoms, 96 k-points, spin-polarised): 92 s on 16 vCPUs (AMD EPYC).", "Together these used 50 vCPU-minutes."]}}